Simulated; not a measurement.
{"film": "NiAl", "face": "NiAl(110)", "precursor": "Ni(EtCp)2", "co_reactants": ["Al(CH3)2Cl", "H2"], "abbreviations": {"EtCpH": "1-ethylcyclopentadiene, C7H10", "EtCp": "ethylcyclopentadienyl, C7H9"}, "about": "A calculated cycle of thermal atomic layer deposition (ALD), in growth on one face of the film itself, so it says nothing of nucleation on another material. Its values are calculated, and use a measurement only where they say so. The precursor and the process may never have been tried, and volatility wasn't calculated. * marks an adsorbed species, (g) a gas and (s) a solid. Formulas show which atoms are joined, and no multiple bonds.", "caveat": "In rev-vdW-DF2's tests of this slab with Cl, CO and an adatom, a finer k-mesh than the energies' moved an energy of adsorption by up to 0.02 eV (1.2%), a wider cell (where the site was the same) by 0.01 eV (1.1%), and more held layers by 0.04 eV (2.9%), where the percentages are of those energies' mean size.", "series": ["Thermal ALD on NiAl(110) with Al(CH3)2Cl and then H2, in which the metal's precursor changes", "Thermal ALD on NiAl(110) from Ni(EtCp)2, in which the co-reactant changes", "Thermal ALD from Ni(EtCp)2 and Al(CH3)2Cl and then H2, in which the film or its face changes"], "conditions": "Ni(EtCp)2 at 10 Pa for 2 s, then Al(CH3)2Cl at 100 Pa for 10 s, then H2 at 100 Pa for 10 s, each followed by 5 s in vacuum. Single Al(CH3)2Cl units are in equilibrium with larger molecules, which are taken to land as such units with no barrier.", "method": {"slab": "The slab was cut from the crystal at rev-vdW-DF2's lattice (a = 2.881 Å), and is 6.2 Å thick, with its lowest 50% of atoms held and Al and Ni outermost. In rev-vdW-DF2 it had the lowest surface energy of 8 endings of 5 low-index faces that aren't polar, each in its smallest cell, at chemical potentials midway between those of the film's equilibria with its two neighbouring solids.", "dft": "Plane-wave PAW DFT in our DFT code. Each adsorbed fragment and each step was calculated alone on a slab about 11 to 14 Å wide. Learned potentials proposed poses and paths, and rev-vdW-DF2 gave the structures and the adsorbates' harmonic vibrations. r²SCAN+rVV10, optB88-vdW and RPBE are single points on those. optB88-vdW is close kin to rev-vdW-DF2, so their agreement shows little. RPBE has no dispersion, and can leave a molecule unbound on those structures, which acts as a false barrier to its landing, so its kinetics means little for bulky precursors.", "network": "The steps were listed by rule: the loss of each ligand, the scissions of small fragments, chosen transfers of H and of ligands, and the ways to volatile products. A step outside that list may be faster. A metal complex or silane that any of our cycles doses is taken only in the pose in which it lands, even where a step makes it on the face. Some have a form that is lower by 0.2 to about 2 eV, so such a step can be far too slow. A larger ligand breaks down only by the one or two routes that a rough search with the learned potential PET-MAD found easiest, and takes H in one order. That choice matters: for one Ru precursor, adding other cycles' carbon fragments cut the growth 7 to 600 times, and the precursor's own deposition thousands of times. The co-reactant by itself runs on all this cycle's steps, which depend on the precursor's ligands, so its own deposit, and whether growth counts as self-limited, can differ greatly between cycles on one face.", "rates": "Harmonic transition-state theory, on the adsorbates' own modes less a saddle's lowest, with those under 50 cm⁻¹ raised to that, and ideal gases with their full entropy. There's no tunnelling, and equivalent paths count once. Diffusion and a molecule's landing in its adsorbed state are assumed to have no barrier. An atom joins or leaves a solid, with no barrier, as a bare adatom. On a flat face a lone one usually lies well above the solid, so the last ligand may leave more easily at a real step or island. A metal atom can also do so with one of the face's O, as at a kink, and in a further run with one halogen. Either can give etching, which may or may not be real. Where DFT's layers of a compound film's own elements, or of Al or Zn, gather into islands, atoms also pass straight between those and the solids, which can speed etching as well as growth, though a step's values are a lone adatom's. Other atoms first have to leave theirs.", "simulation": "Our own mean-field rate equations, with 15 sites a nm² and nothing fitted to measurements, ran from the clean face for up to 100 cycles. Residues can go on building up for thousands, so even a growth that isn't marked as still changing may later fall, or stop. By-products never return, one with a metal, Si or B but no C or H leaves no faster than its vapour pressure in that functional allows (where it isn't also a reactant, and the calculated solids and 100 Pa of O2 can make it up; RPBE's is often many powers of ten above the others', and can give false etching), and the face keeps its structure. In a cycle, residues stay on top and block the face, and a solid that their chemical potentials favour is only noted. The precursor was also run by itself, on the steps that all its cycles on this face share, and once more with its metal's carbides, nitrides, oxides and phosphides free to grow and one atomic layer of the film within reach. Any carbon of its own can also become graphite, with no barrier, in a third such run, and in no other. In those three its own O, and its N except on a nitride, are crowded as its other fragments are. No other solid has a surface of its own, so the model can miss the growth of an oxide that ends a real window. The cycles ended sooner only where they repeated exactly, or were very slow to integrate. Any others are marked as still changing if their deposit varied by over 5% plus 0.005 atoms a nm² in the last 30, unless they swing. A swing's mean can depend on the time steps. The metal and each calculated compound of the film's two elements can grow, with no barrier to nucleation or to mixing, though a bare metal atom reaches a compound only through its pure solid, and one atomic layer of the earlier film can react in each cycle, or in the whole of a reactant's run by itself. Many windows rest on that depth. Bare foreign adatoms that are under 1e-20 a site name no solid, unless the face also holds islands of them, or bare carbon chains.", "crowding": "A fragment's binding weakens as in DFT's layers of it, or of one with the same two or more atoms other than H, and steeply beyond the densest, which a small cell can make too sharp for a large ligand. Any other, and NH3, is raised by the layer's spreading pressure times its van der Waals footprint, and if it's volatile by at most its binding. Any attraction in DFT's layers is left out, unless single atoms gather into islands. A gas with a calculated vapour pressure counts as volatile above 1e-4 Pa, a sharp switch that can itself start or stop the growth. Only this cycle's own layers lend their curves, so another cycle on this face may crowd the same fragment differently. A molecule that may lie on top of the layer takes almost no room, so one that evaporates slowly can pile up past a layer. A metal complex's saddle is raised as its reactants are, and any other by the mean of its two sides. There are no hydrogen bonds between unlike species, so NH3 and H2O are hindered too much. In 5678 of our rev-vdW-DF2 calculations of a fragment or a saddle in a layer of another, made after this rule was chosen, the mean rise was 0.52 eV, and 0.80 eV by this rule, whose mean error was 0.50 eV (77% of the rises' mean size). 40% of those layers were of O, CO, Cl or F, and 75% on pure metals. A full layer can jam, since a step's products need their whole size in it, which can give a false lack of growth. Growth can be very sensitive to those sizes: making one residue 7% smaller cut one cycle's a hundredfold, and giving fragments that differ only in H their own sizes, in place of one, moved some onsets by over 200 K, in several functionals alike. The model also assumes that H crowds only H, that bare metal atoms crowd only each other, that a co-reactant's own O, N, halogen, Si, B, Al or Zn species crowd only each other (but for O beside a halide or oxide precursor), and that all the rest crowd each other. In DFT's layers those groups do crowd each other. The assumption stands in for a real layer's defects and for reactions on top of it, so the groups' amounts can add up to more than a real face holds. One further run has a single group. Where a layer was calculated in two cells, and its lone fragment binds more strongly in the wider one than in the narrower, that gain is left out, as is any smaller repulsion."}, "checks_against_measurements": ["This model missed our pass mark against published processes (70% of each outcome right, and temperatures within 50 K, better than guessing their median and 75% in order). So did an earlier version, whose cases guided its changes. It ran at its own doses, on flat faces, and is fitted to no case, but wasn't built blind to any. Growth counted, self-limited or not, at any temperature that the paper tried, unless one foreign solid stayed favoured. The figures are rev-vdW-DF2's. Its new cases are too few for a pass. Of 6 processes that grew the metal, it grew it in 3, but all of those are just old cases with one more dose. In 6 that grew an oxide or a nitride, it grew no metal, but nothing else either. For 7 precursors, its temperatures of decomposition were a mean 219 K from the published ones (42% of the absolute temperature; +162 K with its sign), or 120 K (23%; +40 K) if their carbon can become graphite, against 85 K for guessing their median. Many of the published ones are only upper bounds, and one is disputed. On the old cases, which are no test of the changes, it grew the metal in 19 of the 24 that did (RPBE in 4, and rev-vdW-DF2 in 2 if every adsorbate crowds every other), and wrongly in 3 of the 11 that didn't. It was off by 78 K (16%; +58 K) in 18 lowest reported temperatures of growth, against 47 K for guessing, and by 267 K (50%; +255 K) in 8 of decomposition, or 126 K (24%; +37 K) with graphite, against 86 K. Temperatures outside 50 to 650 °C count as those ends, and without graphite 9 of the 15 precursors didn't decompose below 650 °C. Most of the processes that grew the metal burn the ligands of Ru, Rh or Ir, and none confirms the model's growth from a chloride, or of a silicide or an aluminide.", "Against the tabulated enthalpies of 26 whole reactions of 12 precursors (halides, carbonyls and RuO₄), for each molecule of precursor, the mean absolute error was 1.57 eV (47% of the mean size) in rev-vdW-DF2, 1.59 (47%) in r²SCAN+rVV10, 1.94 (57%) in optB88-vdW and 1.76 (52%) in RPBE. Every one was too far uphill in every method, so the methods' spread doesn't show this error. VASP repeated three of them in all but RPBE, and was a further 0.05 to 0.36 eV uphill (2% to 13% of the error). In rev-vdW-DF2, 93 differences between them of over 0.3 eV (5.1 on average) were 15% off, and 95% had the right sign. So rev-vdW-DF2 missed our pass mark (0.5 eV and 15%). For 3 that burn two precursors' ligands, the mean absolute error was 5.53 eV (8.9% of the mean size) in rev-vdW-DF2, 4.46 (7.1%) in r²SCAN+rVV10, 5.67 (9.1%) in optB88-vdW and 4.88 (7.8%) in RPBE. So rev-vdW-DF2 missed our pass mark (the same).", "Against 15 barriers of small molecules on Ru, Rh, Ir and NiAl, derived from measurements (three are those of functionals that match molecular beams, one of them RPBE), the mean absolute error was 0.41 eV (46% of the mean size) in rev-vdW-DF2, 0.50 (55%) in r²SCAN+rVV10, 0.35 (39%) in optB88-vdW and 0.16 (18%) in RPBE. On average rev-vdW-DF2 put the 7 from the gas 0.56 eV (77%) too low, the 5 splittings on the surface 0.29 eV (31%) too low and the 3 recombinations 0.28 eV (22%) too high. In rev-vdW-DF2, 29 differences between them of over 0.2 eV (0.87 on average) were 58% off, and 86% had the right sign. So rev-vdW-DF2 missed our pass mark (0.2 eV and 25%, with differences under 50% off and 85% right in sign). RPBE met it. Trends between faces are barely tested. No measured case had a halogen, a precursor or a large ligand, or was on Mo or a silicide.", "Against 9 binding energies of H, O and small molecules on Ru, Rh and Ir, derived from measurements, the mean absolute error was 0.33 eV (29% of the mean size) in rev-vdW-DF2, 0.49 (43%) in r²SCAN+rVV10, 0.33 (29%) in optB88-vdW and 0.29 (25%) in RPBE. In rev-vdW-DF2, all of them were too strong. RPBE's error is mostly that of NH₃ and two alkanes, which it binds too weakly or not at all. In rev-vdW-DF2, 7 differences between them of over 0.2 eV (0.61 on average) were 25% off, and 100% had the right sign. So rev-vdW-DF2 missed our pass mark (0.2 eV and 25%, with differences under 50% off and 85% right in sign). Trends between faces are barely tested. No measured case had a halogen, a precursor or a large ligand, or was on Mo or a compound."], "this_network": {"fragments": 81, "steps": {"with a saddle": 101, "with no saddle on their lowest proposed path": 7, "with an estimated top": 2, "dropped, since a fragment of theirs falls apart by itself": 1}, "layers": 12}, "how_steps_are_given": "Each functional's list is the reaction energy and the barrier (electronic, in eV), and log10 of the rate constant per second at 200, 300 and 400 °C. All are for the bare face, and count from reactants that lie apart, so crowding changes them. A rate is the constant times each reactant's coverage, and a landing's is for one site at its dose's pressure. The bonds and the prefactor are rev-vdW-DF2's, and the prefactor goes with the electronic barrier at 300 °C. The lists of fastest steps rank only scissions, chosen transfers and desorption, and not additions or most other reverse steps, which may be faster.", "cycle": {"simulation": "rev-vdW-DF2's at 275 °C", "outcome": "growth, off the film's composition, with solid C favoured; the deposit rises steeply with a longer dose of Ni(EtCp)2, to several layers", "its last cycle's balance for each Ni atom, to two figures, without traces but with side reactions, which an endless supply of gas can make huge": "Ni(EtCp)2(g) + 5.4 Al(CH3)2Cl(g) → 0.21 Ni2Al3(s) + 0.012 Ni3Al4(s) + 0.55 NiAl3(s) + 0.2 Al(CH3)3(g) + 0.13 AlH(CH3)2(g) + 2.4 Al(CH3)Cl2(g) + 0.13 AlCl3(g) + 0.23 AlCl(g) + 3 cyclo[C(CHCH3)CHCHCHCH](g) + 0.12 CH3CCH(g) + 0.12 C2H4(g) + 0.061 C2H2(g) + 7.8 H2(g)", "route": "One closed route along that cycle's net flows, for one unit of NiAl3. Others run beside it, so its net reaction needn't be the balance. On balance this route takes up no H2. It builds more of a large ligand than it takes up, by running that ligand's breakdown backwards. That is unlikely to be real, as the listed steps can make few other large molecules.", "net": {"reaction": "Ni(EtCp)2(g) + 6 Al(CH3)2Cl(g) → NiAl3(s) + 3 Al(CH3)Cl2(g) + 23/7 cyclo[C(CHCH3)CHCHCHCH](g) + 131/14 H2(g)", "electronic energy, and free energy at 200, 300 and 400 °C with each gas at 1 bar, in eV": {"rev-vdW-DF2": [4.94, -0.5, -1.31, -2.15], "r²SCAN+rVV10": [6.46, 1.02, 0.21, -0.63], "optB88-vdW": [5.3, -0.14, -0.95, -1.79], "RPBE": [5.32, -0.12, -0.94, -1.77]}, "agreement": "The functionals disagree on the sign at 300 °C, where they differ by up to 1.52 eV, or 178% of its mean size.", "by_other_methods": {"about": "Enthalpy at 298 K, partly from measurement. The gases and the solid's free atoms are in each method, in Gaussians, with rev-vdW-DF2's vibrations. The atoms condense by their elements' measured enthalpies of sublimation (CRC Handbook, 2000), and a compound forms from its elements in rev-vdW-DF2. It has no spin–orbit coupling, whose lowering of a heavy atom would put deposition further downhill. No rate or simulation uses it. Against the tabulated enthalpies of 12 reductions of gaseous halides and oxides by H₂, the mean absolute error was 0.46 eV (20% of the mean size) in ωB97M-V, 0.55 (23%) in ωB97M(2) and 0.35 (15%) in CCSD(T). So ωB97M-V missed our pass mark (0.5 eV and 15%). On the 26 reactions by which the slabs' methods were checked, the mean absolute error was 0.72 eV (21% of the mean size) in ωB97M-V, 0.85 (25%) in ωB97M(2) and 0.32 (9.4%) in CCSD(T). On the 3 that burn ligands, the mean absolute error was 1.68 eV (2.7% of the mean size) in ωB97M-V, 1.68 (2.7%) in ωB97M(2) and 0.32 (2.1%) in CCSD(T) (on the 1 that gave a value). No scored case had Rh or Ir. The double hybrid ωB97M(2) can break down on Ni and Co complexes: it gives 4.0 eV for Ni(CO)4 → Ni + 4 CO, over twice CCSD(T)'s 1.9. No scored case had Co.", "enthalpy_at_25_°C_eV": {"ωB97M-V": 5.39, "ωB97M(2)": 6.04}}}, "doses": [{"dose": "Ni(EtCp)2", "sum": "NiAl3(s) + Ni(EtCp)2(g) → Ni2Al3(s) + 2 cyclo[C(CHCH3)CHCHCHCH](g) + H2(g)", "steps": [{"step": "Ni(EtCp)2(g) → Ni(EtCp)2*", "rev-vdW-DF2": [-1.04, 0.0, 3.7, 3.7, 3.6], "r²SCAN+rVV10": [-1.03, 0.0, 3.7, 3.7, 3.6], "optB88-vdW": [-1.14, 0.0, 3.7, 3.7, 3.6], "RPBE": [0.18, 0.18, -4.7, -4.2, -3.8]}, {"step": "Ni(EtCp)2* → Ni(EtCp)* + (EtCp)*", "rev-vdW-DF2": [-1.71, 0.75, 5.7, 6.9, 7.8], "r²SCAN+rVV10": [-1.71, 0.88, 4.4, 5.8, 6.9], "optB88-vdW": [-1.54, 0.78, 5.4, 6.7, 7.6], "RPBE": [-0.74, 1.16, 1.4, 3.3, 4.7], "bonds_at_the_saddle": "Ni–C 2.02 Å", "log10_prefactor": 13.6}, {"step": "Ni(EtCp)* → Ni(cyclo[C(CHCH3)CHCHCHCH])* + H*", "rev-vdW-DF2": [0.62, 1.03, 3.7, 5.3, 6.5], "r²SCAN+rVV10": [0.63, 1.07, 3.3, 5.0, 6.2], "optB88-vdW": [0.64, 1.06, 3.3, 5.0, 6.2], "RPBE": [0.87, 1.18, 2.1, 3.9, 5.3], "bonds_at_the_saddle": "C–H 1.90 Å", "log10_prefactor": 14.4}, {"step": "Ni(cyclo[C(CHCH3)CHCHCHCH])* → Ni* + cyclo[C(CHCH3)CHCHCHCH]*", "note": "Its top is the highest of several saddles.", "rev-vdW-DF2": [1.04, 1.35, -1.0, 1.4, 3.2], "r²SCAN+rVV10": [1.09, 1.43, -1.9, 0.7, 2.6], "optB88-vdW": [1.11, 1.43, -1.8, 0.8, 2.6], "RPBE": [1.38, 1.69, -4.6, -1.5, 0.6], "bonds_at_the_saddle": "Ni–C 2.83 Å", "log10_prefactor": 13.3}, {"step": "(EtCp)* → cyclo[C(CHCH3)CHCHCHCH]* + H*", "rev-vdW-DF2": [0.2, 0.8, 5.9, 7.1, 8.0], "r²SCAN+rVV10": [0.15, 0.82, 5.8, 7.0, 7.9], "optB88-vdW": [0.2, 0.84, 5.5, 6.8, 7.7], "RPBE": [0.45, 0.95, 4.4, 5.9, 6.9], "bonds_at_the_saddle": "C–H 1.78 Å", "log10_prefactor": 14.2}, {"step": "cyclo[C(CHCH3)CHCHCHCH]* → cyclo[C(CHCH3)CHCHCHCH](g)", "times": "2", "rev-vdW-DF2": [1.34, 1.34, 4.6, 7.0, 8.7], "r²SCAN+rVV10": [1.61, 1.61, 1.7, 4.6, 6.7], "optB88-vdW": [1.26, 1.26, 5.5, 7.8, 9.3], "RPBE": [-0.28, 0.0, 13.0, 13.1, 13.1], "log10_prefactor": 18.8}, {"step": "2 H* → H2*", "note": "Its top is the highest of several saddles.", "rev-vdW-DF2": [0.57, 0.78, 5.4, 6.9, 7.9], "r²SCAN+rVV10": [0.86, 0.87, 4.4, 6.1, 7.3], "optB88-vdW": [0.44, 0.78, 5.5, 7.0, 8.0], "RPBE": [0.36, 0.74, 5.8, 7.3, 8.3], "bonds_at_the_saddle": "H–H 1.26 Å", "log10_prefactor": 13.8}, {"step": "H2* → H2(g)", "rev-vdW-DF2": [0.04, 0.04, 11.8, 11.7, 11.6], "r²SCAN+rVV10": [0.04, 0.04, 11.8, 11.7, 11.6], "optB88-vdW": [0.05, 0.05, 11.6, 11.6, 11.5], "RPBE": [-0.01, 0.0, 12.3, 12.1, 11.9], "log10_prefactor": 12.0}, {"step": "Ni* → Ni(s)", "reaction_energy_eV": {"rev-vdW-DF2": -0.96, "r²SCAN+rVV10": -1.2, "optB88-vdW": -0.92, "RPBE": -0.87}}, {"step": "2/3 NiAl3(s) → 1/3 Ni2Al3(s) + Al*", "times": "3", "reaction_energy_eV": {"rev-vdW-DF2": 0.25, "r²SCAN+rVV10": 0.31, "optB88-vdW": 0.19, "RPBE": 0.4}}, {"step": "1/3 Ni(s) + Al* → 1/3 NiAl3(s)", "times": "3", "reaction_energy_eV": {"rev-vdW-DF2": -0.74, "r²SCAN+rVV10": -0.82, "optB88-vdW": -0.7, "RPBE": -0.86}}]}, {"dose": "Al(CH3)2Cl", "sum": "Ni2Al3(s) + 6 Al(CH3)2Cl(g) → 2 NiAl3(s) + 3 Al(CH3)Cl2(g) + 9/7 CCCHCHCC* + 171/14 H2(g) + 9/14 C2*", "steps": [{"step": "Al(CH3)2Cl(g) → Al(CH3)2Cl*", "times": "6", "rev-vdW-DF2": [-1.16, 0.0, 4.7, 4.9, 4.8], "r²SCAN+rVV10": [-1.28, 0.0, 4.0, 4.8, 4.8], "optB88-vdW": [-1.21, 0.0, 4.5, 4.9, 4.8], "RPBE": [-0.26, 0.0, 2.6, 2.4, 2.2]}, {"step": "Al(CH3)2Cl* → Al(CH3)Cl* + CH3*", "times": "6", "rev-vdW-DF2": [0.03, 0.27, 9.7, 10.2, 10.6], "r²SCAN+rVV10": [-0.17, 0.26, 9.8, 10.3, 10.6], "optB88-vdW": [0.18, 0.29, 9.5, 10.0, 10.4], "RPBE": [0.16, 0.32, 9.2, 9.8, 10.2], "bonds_at_the_saddle": "Al–C 2.88 Å", "log10_prefactor": 12.6}, {"step": "Al(CH3)Cl* → AlCl* + CH3*", "times": "3", "rev-vdW-DF2": [0.58, 0.76, 4.1, 5.5, 6.4], "r²SCAN+rVV10": [0.43, 0.73, 4.4, 5.7, 6.7], "optB88-vdW": [0.68, 0.78, 3.9, 5.3, 6.3], "RPBE": [0.68, 0.86, 3.1, 4.7, 5.8], "bonds_at_the_saddle": "Al–C 2.99 Å", "log10_prefactor": 12.2}, {"step": "AlCl* → Al* + Cl*", "times": "3", "rev-vdW-DF2": [1.08, 1.11, 0.6, 2.6, 4.1], "r²SCAN+rVV10": [1.2, 1.29, -1.3, 1.1, 2.7], "optB88-vdW": [1.1, 1.12, 0.4, 2.5, 4.0], "RPBE": [1.43, 1.47, -3.2, -0.5, 1.4], "bonds_at_the_saddle": "Al–Cl 3.38 Å", "log10_prefactor": 12.4}, {"step": "Al(CH3)Cl* + Cl* → Al(CH3)Cl2*", "times": "3", "rev-vdW-DF2": [-0.27, 0.1, 11.2, 11.4, 11.6], "r²SCAN+rVV10": [-0.16, 0.18, 10.4, 10.8, 11.0], "optB88-vdW": [-0.36, 0.08, 11.4, 11.6, 11.7], "RPBE": [-0.37, 0.14, 10.8, 11.0, 11.2], "bonds_at_the_saddle": "Al–Cl 2.62 Å", "log10_prefactor": 12.3}, {"step": "Al(CH3)Cl2* → Al(CH3)Cl2(g)", "times": "3", "rev-vdW-DF2": [1.54, 1.54, 1.4, 4.1, 6.0], "r²SCAN+rVV10": [1.68, 1.68, -0.1, 2.9, 4.9], "optB88-vdW": [1.58, 1.58, 1.0, 3.7, 5.6], "RPBE": [0.63, 0.63, 11.2, 12.1, 12.8], "log10_prefactor": 17.6}, {"step": "1/3 Ni2Al3(s) + Al* → 2/3 NiAl3(s)", "times": "3", "reaction_energy_eV": {"rev-vdW-DF2": -0.25, "r²SCAN+rVV10": -0.31, "optB88-vdW": -0.19, "RPBE": -0.4}}, {"step": "CH3* → CH2* + H*", "times": "9", "rev-vdW-DF2": [0.4, 0.87, 5.1, 6.5, 7.5], "r²SCAN+rVV10": [0.36, 0.89, 5.0, 6.4, 7.5], "optB88-vdW": [0.43, 0.92, 4.6, 6.1, 7.2], "RPBE": [0.53, 0.96, 4.2, 5.8, 6.9], "bonds_at_the_saddle": "C–H 1.88 Å", "log10_prefactor": 14.2}, {"step": "CH2* → CH* + H*", "times": "9", "rev-vdW-DF2": [-0.35, 0.29, 10.6, 11.1, 11.4], "r²SCAN+rVV10": [-0.42, 0.27, 10.8, 11.2, 11.5], "optB88-vdW": [-0.31, 0.34, 10.1, 10.6, 11.0], "RPBE": [-0.32, 0.3, 10.5, 11.0, 11.3], "bonds_at_the_saddle": "C–H 1.61 Å", "log10_prefactor": 13.6}, {"step": "CH* → C* + H*", "times": "9/2", "rev-vdW-DF2": [0.27, 1.14, 2.3, 4.2, 5.6], "r²SCAN+rVV10": [0.14, 1.1, 2.8, 4.7, 6.0], "optB88-vdW": [0.32, 1.2, 1.7, 3.8, 5.2], "RPBE": [0.41, 1.28, 0.9, 3.1, 4.6], "bonds_at_the_saddle": "C–H 1.72 Å", "log10_prefactor": 14.3}, {"step": "CH* + C* → CHC*", "times": "45/14", "rev-vdW-DF2": [-0.31, 1.16, 0.8, 2.9, 4.4], "r²SCAN+rVV10": [-0.29, 1.27, -0.4, 2.0, 3.7], "optB88-vdW": [-0.31, 1.13, 1.1, 3.2, 4.7], "RPBE": [-0.33, 1.18, 0.6, 2.8, 4.3], "bonds_at_the_saddle": "C–C 2.28 Å", "log10_prefactor": 13.1}, {"step": "CHC* → C2* + H*", "times": "27/14", "rev-vdW-DF2": [0.31, 1.29, 0.7, 2.9, 4.4], "r²SCAN+rVV10": [0.23, 1.29, 0.6, 2.8, 4.4], "optB88-vdW": [0.3, 1.3, 0.5, 2.7, 4.3], "RPBE": [0.36, 1.33, 0.2, 2.5, 4.1], "bonds_at_the_saddle": "C–H 1.44 Å", "log10_prefactor": 14.2}, {"step": "C2* + CH* → CHCC*", "times": "9/7", "rev-vdW-DF2": [-0.08, 1.25, -0.4, 1.9, 3.5], "r²SCAN+rVV10": [-0.04, 1.3, -1.0, 1.4, 3.1], "optB88-vdW": [-0.02, 1.33, -1.3, 1.1, 2.9], "RPBE": [-0.15, 1.19, 0.2, 2.4, 4.0], "bonds_at_the_saddle": "C–C 1.95 Å", "log10_prefactor": 12.8}, {"step": "CHCC* + CHC* → CCHCHCC*", "times": "9/7", "rev-vdW-DF2": [-0.85, 0.7, 5.5, 6.8, 7.7], "r²SCAN+rVV10": [-0.62, 0.79, 4.6, 6.1, 7.1], "optB88-vdW": [-0.88, 0.76, 4.8, 6.3, 7.2], "RPBE": [-1.15, 0.61, 6.4, 7.6, 8.4], "bonds_at_the_saddle": "C–C 2.14 Å", "log10_prefactor": 13.0}, {"step": "CCHCHCC* + C* → CCCHCHCC*", "times": "9/7", "rev-vdW-DF2": [-0.53, 1.29, -0.6, 1.8, 3.5], "r²SCAN+rVV10": [-0.49, 1.38, -1.5, 1.0, 2.8], "optB88-vdW": [-0.48, 1.31, -0.8, 1.6, 3.3], "RPBE": [-0.55, 1.34, -1.1, 1.4, 3.1], "bonds_at_the_saddle": "C–C 2.16 Å", "log10_prefactor": 13.2}, {"step": "2 H* → H2*", "times": "171/14", "values": "as above"}, {"step": "H2* → H2(g)", "times": "171/14", "values": "as above"}]}, {"dose": "H2", "sum": "9/7 CCCHCHCC* + 27/7 H2(g) + 9/14 C2* → 9/7 cyclo[C(CHCH3)CHCHCHCH](g)", "steps": [{"step": "H2(g) → H2*", "times": "27/7", "rev-vdW-DF2": [-0.04, 0.0, 5.8, 5.7, 5.7], "r²SCAN+rVV10": [-0.04, 0.0, 5.8, 5.7, 5.7], "optB88-vdW": [-0.05, 0.0, 5.8, 5.7, 5.7], "RPBE": [0.01, 0.01, 5.8, 5.7, 5.7]}, {"step": "H2* → 2 H*", "times": "27/7", "note": "Its top is the highest of several saddles.", "rev-vdW-DF2": [-0.57, 0.21, 8.8, 9.0, 9.2], "r²SCAN+rVV10": [-0.86, 0.01, 10.9, 10.8, 10.7], "optB88-vdW": [-0.44, 0.33, 7.5, 8.0, 8.3], "RPBE": [-0.36, 0.38, 6.9, 7.5, 7.9], "bonds_at_the_saddle": "H–H 1.26 Å", "log10_prefactor": 10.9}, {"step": "CCCHCHCC* + H* → CCHCHCHCC*", "times": "9/7", "rev-vdW-DF2": [-0.17, 0.85, 3.7, 5.3, 6.4], "r²SCAN+rVV10": [-0.03, 0.93, 2.8, 4.6, 5.8], "optB88-vdW": [-0.25, 0.87, 3.5, 5.1, 6.3], "RPBE": [-0.47, 0.85, 3.8, 5.4, 6.5], "bonds_at_the_saddle": "C–H 1.54 Å", "log10_prefactor": 12.8}, {"step": "CCHCHCHCC* → cyclo[C(C)CCHCHCH]*", "times": "9/7", "rev-vdW-DF2": [-0.14, 0.5, 7.7, 8.6, 9.2], "r²SCAN+rVV10": [-0.05, 0.56, 7.0, 8.0, 8.7], "optB88-vdW": [-0.1, 0.48, 7.9, 8.8, 9.4], "RPBE": [0.09, 0.58, 6.8, 7.8, 8.6], "bonds_at_the_saddle": "C–C 2.24 Å", "log10_prefactor": 12.9}, {"step": "cyclo[C(C)CCHCHCH]* → cyclo[CCCHCHCH]* + C*", "times": "9/14", "rev-vdW-DF2": [0.21, 0.94, 3.4, 5.1, 6.3], "r²SCAN+rVV10": [0.07, 0.87, 4.1, 5.7, 6.8], "optB88-vdW": [0.14, 0.91, 3.7, 5.4, 6.5], "RPBE": [0.09, 0.83, 4.5, 6.0, 7.1], "bonds_at_the_saddle": "C–C 2.11 Å", "log10_prefactor": 13.3}, {"step": "cyclo[CCCHCHCH]* → CCHCHCHC*", "times": "9/14", "rev-vdW-DF2": [-0.09, 0.7, 6.0, 7.2, 8.1], "r²SCAN+rVV10": [-0.18, 0.76, 5.3, 6.7, 7.6], "optB88-vdW": [-0.06, 0.7, 6.0, 7.3, 8.1], "RPBE": [-0.02, 0.78, 5.2, 6.6, 7.5], "bonds_at_the_saddle": "C–C 2.06 Å", "log10_prefactor": 13.4}, {"step": "CCHCHCHC* + C2* → CCHCHCHCCC*", "times": "9/14", "rev-vdW-DF2": [0.13, 1.14, 1.1, 3.2, 4.7], "r²SCAN+rVV10": [0.27, 1.23, 0.1, 2.4, 4.0], "optB88-vdW": [0.17, 1.2, 0.4, 2.6, 4.2], "RPBE": [0.09, 1.23, 0.1, 2.4, 4.0], "bonds_at_the_saddle": "C–C 2.05 Å", "log10_prefactor": 13.2}, {"step": "CCHCHCHCCC* → cyclo[C(CC)CCHCHCH]*", "times": "9/14", "rev-vdW-DF2": [-0.63, 0.87, 4.2, 5.8, 6.9], "r²SCAN+rVV10": [-0.58, 0.93, 3.6, 5.3, 6.5], "optB88-vdW": [-0.64, 0.89, 4.0, 5.6, 6.8], "RPBE": [-0.66, 0.74, 5.6, 7.0, 7.9], "bonds_at_the_saddle": "C–C 2.26 Å", "log10_prefactor": 13.4}, {"step": "cyclo[C(CC)CCHCHCH]* + H* → cyclo[C(CCH)CCHCHCH]*", "times": "9/14", "rev-vdW-DF2": [-0.24, 0.77, 4.8, 6.3, 7.3], "r²SCAN+rVV10": [-0.17, 0.87, 3.9, 5.5, 6.6], "optB88-vdW": [-0.25, 0.78, 4.7, 6.2, 7.3], "RPBE": [-0.32, 0.79, 4.7, 6.2, 7.2], "bonds_at_the_saddle": "C–H 1.60 Å", "log10_prefactor": 13.1}, {"step": "C* + H* → CH*", "times": "9/14", "rev-vdW-DF2": [-0.27, 0.87, 4.1, 5.8, 6.9], "r²SCAN+rVV10": [-0.14, 0.96, 3.2, 5.0, 6.3], "optB88-vdW": [-0.32, 0.88, 4.0, 5.7, 6.8], "RPBE": [-0.41, 0.87, 4.2, 5.8, 7.0], "bonds_at_the_saddle": "C–H 1.72 Å", "log10_prefactor": 13.4}, {"step": "cyclo[C(C)CCHCHCH]* + CH* → cyclo[C(CCH)CCHCHCH]*", "times": "9/14", "rev-vdW-DF2": [-0.63, 0.86, 3.8, 5.5, 6.6], "r²SCAN+rVV10": [-0.64, 0.95, 2.9, 4.7, 5.9], "optB88-vdW": [-0.66, 0.81, 4.3, 5.8, 6.9], "RPBE": [-0.8, 0.94, 3.0, 4.7, 6.0], "bonds_at_the_saddle": "C–C 2.19 Å", "log10_prefactor": 13.0}, {"step": "cyclo[C(CCH)CCHCHCH]* + H* → cyclo[C(CCH2)CCHCHCH]*", "times": "9/7", "rev-vdW-DF2": [-0.31, 0.71, 5.3, 6.7, 7.6], "r²SCAN+rVV10": [-0.16, 0.87, 3.6, 5.3, 6.4], "optB88-vdW": [-0.37, 0.66, 5.8, 7.1, 8.0], "RPBE": [-0.18, 0.71, 5.3, 6.7, 7.6], "bonds_at_the_saddle": "C–H 1.66 Å", "log10_prefactor": 12.9}, {"step": "cyclo[C(CCH2)CCHCHCH]* + H* → cyclo[C(CCH3)CCHCHCH]*", "times": "9/7", "rev-vdW-DF2": [-0.04, 0.59, 6.8, 7.9, 8.7], "r²SCAN+rVV10": [0.07, 0.64, 6.2, 7.4, 8.3], "optB88-vdW": [-0.14, 0.59, 6.8, 7.9, 8.7], "RPBE": [-0.22, 0.56, 7.0, 8.1, 8.9], "bonds_at_the_saddle": "C–H 1.68 Å", "log10_prefactor": 13.1}, {"step": "cyclo[C(CCH3)CCHCHCH]* + H* → cyclo[C(CCH3)CHCHCHCH]*", "times": "9/7", "rev-vdW-DF2": [0.01, 0.55, 7.1, 8.2, 8.9], "r²SCAN+rVV10": [0.1, 0.62, 6.3, 7.5, 8.4], "optB88-vdW": [-0.01, 0.57, 6.9, 8.0, 8.8], "RPBE": [-0.15, 0.42, 8.5, 9.3, 9.9], "bonds_at_the_saddle": "C–H 1.73 Å", "log10_prefactor": 13.0}, {"step": "cyclo[C(CCH3)CHCHCHCH]* + H* → cyclo[C(CHCH3)CHCHCHCH]*", "times": "9/7", "rev-vdW-DF2": [-0.55, 0.51, 7.2, 8.2, 8.9], "r²SCAN+rVV10": [-0.45, 0.65, 5.7, 7.0, 7.9], "optB88-vdW": [-0.58, 0.51, 7.2, 8.2, 8.9], "RPBE": [-0.56, 0.57, 6.6, 7.7, 8.5], "bonds_at_the_saddle": "C–H 1.78 Å", "log10_prefactor": 12.7}, {"step": "cyclo[C(CHCH3)CHCHCHCH]* → cyclo[C(CHCH3)CHCHCHCH](g)", "times": "9/7", "values": "as above"}]}]}, "competing_reactions": {"fastest_steps_of_each_reactant_and_ligand": {"Ni(EtCp)2*": [{"step": "Ni(EtCp)2* → Ni(EtCp)2(g)", "rev-vdW-DF2": [1.04, 1.04, 8.6, 10.3, 11.5], "r²SCAN+rVV10": [1.03, 1.03, 8.7, 10.4, 11.6], "optB88-vdW": [1.14, 1.14, 7.5, 9.4, 10.7], "RPBE": [-0.18, 0.0, 13.0, 13.1, 13.1], "log10_prefactor": 19.4}, {"step": "Ni(EtCp)2* → Ni(EtCp)* + (EtCp)*", "values": "as above"}, {"step": "Ni(EtCp)2* → Ni(cyclo[C(CHCH3)CHCHCHCH])(EtCp)* + H*", "rev-vdW-DF2": [-0.38, 0.87, 4.8, 6.1, 7.0], "r²SCAN+rVV10": [-0.43, 1.11, 2.2, 4.0, 5.2], "optB88-vdW": [-0.17, 0.95, 3.9, 5.4, 6.4], "RPBE": [1.04, 1.22, 1.0, 3.0, 4.4], "bonds_at_the_saddle": "C–H 1.79 Å", "log10_prefactor": 13.7}], "Al(CH3)2Cl*": [{"step": "Al(CH3)2Cl* → Al(CH3)2* + Cl*", "rev-vdW-DF2": [0.18, 0.21, 10.9, 11.3, 11.5], "r²SCAN+rVV10": [0.05, 0.13, 11.8, 12.0, 12.1], "optB88-vdW": [0.27, 0.27, 10.3, 10.8, 11.1], "RPBE": [0.25, 0.31, 9.8, 10.4, 10.8], "bonds_at_the_saddle": "Al–Cl 3.52 Å", "log10_prefactor": 13.1}, {"step": "Al(CH3)2Cl* → Al(CH3)Cl* + CH3*", "values": "as above"}, {"step": "Al(CH3)2Cl* → Al(CH3)2Cl(g)", "rev-vdW-DF2": [1.16, 1.16, 5.7, 7.7, 9.0], "r²SCAN+rVV10": [1.28, 1.28, 4.4, 6.6, 8.1], "optB88-vdW": [1.21, 1.21, 5.1, 7.2, 8.6], "RPBE": [0.26, 0.26, 13.0, 13.1, 13.1], "log10_prefactor": 17.9}], "H2*": [{"step": "H2* → H2(g)", "values": "as above"}, {"step": "H2* → 2 H*", "values": "as above"}], "(EtCp)*": [{"step": "(EtCp)* → cyclo[C(CHCH3)CHCHCHCH]* + H*", "values": "as above"}], "CH3*": [{"step": "CH3* → CH2* + H*", "values": "as above"}, {"step": "CH3* → CH3(g)", "rev-vdW-DF2": [1.69, 1.69, -0.5, 2.4, 4.4], "r²SCAN+rVV10": [1.69, 1.69, -0.6, 2.4, 4.4], "optB88-vdW": [1.59, 1.59, 0.5, 3.3, 5.2], "RPBE": [1.12, 1.12, 5.5, 7.4, 8.7], "log10_prefactor": 17.2}]}, "the_precursor_alone": {"about": "One dose and purge of the precursor on the clean face at 400 °C, in rev-vdW-DF2's simulation.", "gases_given_off_less_taken_up_per_nm2": {"cyclo[C(CHCH3)CHCHCHCH](g)": 50, "H2(g)": 26, "Ni(EtCp)2(g)": -25, "EtCpH(g)": 0.0077}, "left_on_each_nm2": {"Ni*": 1.7, "C2*": 0.15, "C*": 0.11, "CCCHCHCC*": 0.056}, "one_of_its_routes": "Ni(EtCp)2(g) → Ni(s) + 2 cyclo[C(CHCH3)CHCHCHCH](g) + H2(g)", "steps": [{"step": "Ni(EtCp)2(g) → Ni(EtCp)2*", "values": "as above"}, {"step": "Ni(EtCp)2* → Ni(EtCp)* + (EtCp)*", "values": "as above"}, {"step": "Ni(EtCp)* → Ni(cyclo[C(CHCH3)CHCHCHCH])* + H*", "values": "as above"}, {"step": "Ni(cyclo[C(CHCH3)CHCHCHCH])* → Ni* + cyclo[C(CHCH3)CHCHCHCH]*", "values": "as above"}, {"step": "(EtCp)* → cyclo[C(CHCH3)CHCHCHCH]* + H*", "values": "as above"}, {"step": "cyclo[C(CHCH3)CHCHCHCH]* → cyclo[C(CHCH3)CHCHCHCH](g)", "times": "2", "values": "as above"}, {"step": "2 H* → H2*", "values": "as above"}, {"step": "H2* → H2(g)", "values": "as above"}, {"step": "Ni* → Ni(s)", "values": "as above"}]}, "by_thermodynamics": {"about": "Each reactant's most favourable overall reaction by itself or with the film, whatever its rate, among the calculated solids and this network's gases, by rev-vdW-DF2's free energy at 300 °C.", "Ni(EtCp)2": {"reaction": "3/2 NiAl(s) + Ni(EtCp)2(g) → 1/2 Ni5Al3(s) + 19/2 C(s) + 9/2 CH4(g)", "electronic energy, and free energy at 200, 300 and 400 °C with each gas at 1 bar, in eV": {"rev-vdW-DF2": [-6.07, -8.1, -8.47, -8.82], "r²SCAN+rVV10": [-5.8, -7.83, -8.2, -8.55], "optB88-vdW": [-6.22, -8.25, -8.62, -8.97], "RPBE": [-5.11, -7.14, -7.51, -7.86]}, "agreement": "The functionals agree on the sign at 300 °C, where they differ by up to 1.11 eV, or 14% of its mean size."}, "Al(CH3)2Cl": {"reaction": "4/3 NiAl(s) + Al(CH3)2Cl(g) → 2/3 Ni2Al3(s) + 1/3 AlCl3(s) + 1/2 C(s) + 3/2 CH4(g)", "electronic energy, and free energy at 200, 300 and 400 °C with each gas at 1 bar, in eV": {"rev-vdW-DF2": [-1.4, -1.21, -1.17, -1.13], "r²SCAN+rVV10": [-1.47, -1.28, -1.24, -1.2], "optB88-vdW": [-1.41, -1.22, -1.18, -1.15], "RPBE": [-0.9, -0.7, -0.67, -0.63]}, "agreement": "The functionals agree on the sign at 300 °C, where they differ by up to 0.57 eV, or 54% of its mean size."}, "H2": "none"}, "decomposition_in_the_gas": {"method": "Single points in Gaussian bases in our DFT code, on PBE0-D3(BJ) structures, for the single steps that a search with the learned potential OrbMol-v2 found likeliest. Saddles have transition-state theory's rates, and bonds that break without one a ceiling, from rejoining at every collision. The rates are for 10 Pa of the vapour in 100 Pa of N2, and are forward ones alone, so less is lost where the products rejoin. Surfaces, chains and routes of several steps aren't counted, and can be far faster. Against 5 measured rates of silanes' and aluminium alkyls' eliminations at high pressure, the rates were off by a mean factor of 18.1 in ωB97M-V, 19.8 in PBE0-D3(BJ) and 86.0 in r²SCAN-D4. As free-energy barriers, in ωB97M-V, 8 differences between them of over 0.2 eV (0.68 on average) were 29% off, and 100% had the right sign. So ωB97M-V missed our pass mark (tenfold, with differences under 50% off and 85% right in sign). No transition metal's rate was checked, nor the slowing at low pressure. These rates aren't in the simulation.", "Ni(EtCp)2": {"fastest_at_400_°C": "Ni(EtCp)2 → NiH(EtCp) + cyclo[C(CHCH3)CHCHCHCH]", "log10 of a ceiling on the calculated channels' forward rate per second at 200, 300 and 400 °C": {"ωB97M-V": [-12.8, -8.1, -4.6], "PBE0-D3(BJ)": [-11.4, -7.0, -3.7], "r²SCAN-D4": [-8.5, -4.0, -0.8], "ωB97M(2)": [-11.2, -6.0, -2.4]}}, "Al(CH3)2Cl": {"fastest_at_400_°C": "Al(CH3)2Cl → Al(CH3)Cl + CH3", "doubts": ["Some of these results are doubtful; see the notes after them."], "log10 of a ceiling on the calculated channels' forward rate per second at 200, 300 and 400 °C": {"ωB97M-V": [-21.8, -14.8, -9.9], "PBE0-D3(BJ)": [-19.4, -12.7, -8.2], "r²SCAN-D4": [-18.0, -11.5, -7.2], "ωB97M(2)": [-21.3, -14.4, -9.6], "CCSD(T)": [-20.6, -13.8, -9.1]}, "notes_on_the_results": {"doubts": ["The splitting of Al2(CH3)4Cl2 isn't counted as decomposition. In ωB97M-V, 0.942% of the formula units in 10 Pa are single Al(CH3)2Cl at 100 °C, and 100% at 400 °C. The total lacks their reactions with each other, and the oligomers' own channels."]}}, "H2": {"fastest_at_400_°C": "H2 → 2 H", "log10 of a ceiling on the calculated channels' forward rate per second at 200, 300 and 400 °C": {"ωB97M-V": [-39.8, -31.6, -25.8], "PBE0-D3(BJ)": [-38.0, -30.1, -24.5], "r²SCAN-D4": [-39.4, -31.3, -25.6], "ωB97M(2)": [-39.8, -31.6, -25.8], "CCSD(T)": [-40.2, -31.9, -26.1]}}}}, "simulated_growth": {"about": "Simulated every 25 °C. Growth is the metal's atoms a nm² in the last cycle, and counts from 0.15. It's unlimited, as in chemical vapour deposition, if it's over 30 or if a dose of the precursor by itself still deposits over a quarter as much after 200 to 1,900 s of it, on the shared steps, which lack any traps or routes that this cycle's add. That deposit may then still be changing, by tenfold or more. What one reactant deposits otherwise is named at about that share, and etching is a net loss of the metal. Such rates assume an endless supply of gas. Self-limited growth needn't be saturated, since the cycle may clear the residues that stop a reactant by itself. A window is where growth is self-limited, the metal's share of the deposit is within 9 at.% of the film's, the precursor doesn't go on depositing with its residues, and no foreign solid is named. One is named only if it's favoured at the end of every dose (in unlimited growth, of the precursor's), among the elements and the incomplete set of compounds, nearly all binary, that were calculated. The face also has to hold over one atom a nm² of each of its foreign elements, even if only in whole ligands, so a solid may be favoured within a window too. Of several, the one that gains most for each of its atoms is named, though another may be more stable. Where the cycles swing, and no solid passes that test in all of them, one that passes it in over half of them is named. Wherever growth passed those tests as self-limited, up to five cycles were also run with the precursor's dose 100 times as long, and likewise with that of any co-reactant with Al or Zn. The precursor's part of a deposit is its metal, and that co-reactant's is all the rest. Unless that part was then under 4.5 atoms a nm², or under 7.5 times the usual growth, whole runs followed with the dose 10 and 100 times as long, and one that swings gives its mean. A rise from one length to the next is steep if each usual dose's length adds over 0.15 atoms a nm², and over a quarter of the usual growth. Growth doesn't count as self-limited where that part passes 45 atoms a nm² (80 for the precursor on a metal, with a co-reactant of Si or B, or with one of Al or Zn where the precursor alone deposits under 0.15) with or after a steep rise, even if it then levels off. Where the hundredfold dose gave under 45, but over 13.5 and over 22.5 times the usual growth, a dose 1,000 times as long was run too, which counts only if its own rise is steep. All those runs start from the clean face, which a longer dose can poison sooner, so a rise can be missed. The amounts are given up to 400 °C, and not for the further runs. All four functionals put every checked deposition from a halide, a carbonyl or RuO4 too far uphill, by about half of its enthalpy's mean size, so a lack of growth, or etching, may be false even where they agree.", "doubt": "Any metal from the precursor by itself grows at this compound face's rates, though it would soon cover the face, so such growth may be false. The precursor's carbon has no sink in the model's main runs, so any that stays shuts the face, and limits the growth by assumption. A lack of deposition by the precursor alone, or a window's upper end, is therefore no sign that it's stable. In the other limit, if its carbon can also become graphite with no barrier, which may be too easy, the precursor alone first goes on depositing at 225 °C in rev-vdW-DF2. Only bare C atoms and chains become graphite, so any other fragments can jam the face, and delay that by over 100 K. ", "rev-vdW-DF2": {"outcomes": {"50 to 200 °C": "no growth of NiAl, with solid C favoured", "225 to 250 °C": "unlimited growth, off the film's composition, with solid C favoured", "275 °C": "growth, off the film's composition, with solid C favoured; the deposit rises steeply with a longer dose of Ni(EtCp)2, to several layers", "300 °C": "unlimited growth, off the film's composition, with solid C favoured", "325 °C": "no growth of NiAl, with solid C favoured", "350 to 425 °C": "no growth of NiAl, with solid C favoured; the precursor by itself deposits more if its residues can form Ni3C (which is unstable to its elements at 300 °C, and so stands for an impure film)", "450 °C": "unlimited growth, off the film's composition, with solid C favoured; a dose converts or removes nearly all of the main solid within reach, so the amounts may depend on that assumed depth; the precursor by itself deposits more if its residues can form Ni3C (which is unstable to its elements at 300 °C, and so stands for an impure film)", "475 to 500 °C": "growth, off the film's composition; a dose converts or removes nearly all of the main solid within reach, so the amounts may depend on that assumed depth; the deposit rises steeply with a longer dose of Ni(EtCp)2, to several layers; the precursor by itself deposits more if its residues can form Ni3C (which is unstable to its elements at 300 °C, and so stands for an impure film)", "525 to 650 °C": "growth, off the film's composition; the deposit rises steeply with a longer dose of Ni(EtCp)2, to several layers; the precursor by itself deposits more if its residues can form Ni3C (which is unstable to its elements at 300 °C, and so stands for an impure film)"}, "°C": [100, 150, 200, 250, 300, 350, 400], "Ni in a cycle": [0, 0, 0.083, 1.4, 0.46, 0.019, 0], "Al in a cycle": [0, 0.017, 0.27, 2.9, 1.4, 0.035, 0], "Ni from the precursor alone, with no sink for its carbon": [0, 0, 0.068, 0.86, 0.36, 0.23, 0.13], "the same if its residues can form solids": [0, 0, 0.068, 0.86, 0.36, 1.4, 13], "Ni from the precursor alone, if its residues can form solids, and its carbon graphite, with no barrier": [0, 0, 0.068, 1.1, 1.1, 7.3, 21], "atoms a nm² in a cycle with longer doses of Ni(EtCp)2": {"275 °C": {"times as long": [1, 10, 100], "Ni": [2.0, 5.1, 62], "Al": [4.7, 7.6, 24]}}, "still_changing_in_the_last_cycle": "175 to 200 °C", "C left in broken ligands by its first dose": [0.25, 0.44, 0.8, 0.52, 0.2, 0.77, 0.74], "at_200_°C_where_the_cycles_give_no_growth": {"left_on_each_nm2": {"Al*": 13, "Al(CH3)*": 6.7, "Ni(EtCp)*": 1.6, "C2*": 0.64}, "most_limiting_step": "Ni(cyclo[C(CHCH3)CHCHCHCH])* → Ni* + cyclo[C(CHCH3)CHCHCHCH]*, in the dose and purge of Al(CH3)2Cl. Its barrier on the bare face is 1.35 eV. Made ten times faster both ways, it raises the growth a few cycles later from 0.083 to 0.34, the most of 51 tried that pile up no residue. Over the last 20 of 200 more cycles the mean growth is 0.33 with that haste, and 0.087 without. It makes a bare adatom, which real growth may not need."}}, "r²SCAN+rVV10": {"outcomes": {"50 to 200 °C": "no growth of NiAl, with solid C favoured", "225 °C": "no growth of NiAl, with solid Al4C3 favoured", "250 to 275 °C": "no growth of NiAl, with solid C favoured", "300 °C": "the cycles deposit an excess of the co-reactant's metal, with solid Al4C3 favoured", "325 to 375 °C": "the cycles deposit an excess of the co-reactant's metal, with solid Al4C3 favoured; the co-reactant by itself, from the clean face, goes on depositing its own metal", "400 to 450 °C": "the cycles deposit an excess of the co-reactant's metal, with solid C favoured; the co-reactant by itself, from the clean face, goes on depositing its own metal", "475 °C": "the cycles deposit an excess of the co-reactant's metal, with solid C favoured", "500 °C": "the cycles deposit an excess of the co-reactant's metal, with solid C favoured; the precursor by itself deposits more if its residues can form Ni3C (which is unstable to its elements at 300 °C, and so stands for an impure film)", "525 °C": "the cycles deposit an excess of the co-reactant's metal, off the film's composition, with solid C favoured; the precursor by itself deposits more if its residues can form Ni3C (which is unstable to its elements at 300 °C, and so stands for an impure film)", "550 to 650 °C": "the cycles deposit an excess of the co-reactant's metal, off the film's composition; the precursor by itself deposits more if its residues can form Ni3C (which is unstable to its elements at 300 °C, and so stands for an impure film)"}, "°C": [100, 150, 200, 250, 300, 350, 400], "Ni in a cycle": [0, 0, 0, 0.069, 0.0051, 0, 0], "Al in a cycle": [0, 0, 0.035, 0.6, 1.3, 3.0, 12], "Ni from the precursor alone, with no sink for its carbon": [0, 0, 0, 0.026, 0.0096, 0.023, 0.023], "Ni from the precursor alone, if its residues can form solids, and its carbon graphite, with no barrier": [0, 0, 0, 0.028, 0.025, 0.23, 1.1], "atoms from Al(CH3)2Cl alone, in one dose after a long exposure of the clean face": [0, 0, 0, 0.012, 0.082, 0.32, 3.6], "C left in broken ligands by its first dose": [4.5, 4.2, 3.8, 3.1, 3.4, 3.9, 2.5], "at_275_°C_where_the_cycles_give_no_growth": {"left_on_each_nm2": {"Al*": 13, "Al(CH3)*": 4.3, "AlCl*": 3.0, "CCHCHCHC*": 2.6}, "most_limiting_step": "Ni(EtCp)2* → Ni(EtCp)* + (EtCp)*, in the dose and purge of Ni(EtCp)2. Its barrier on the bare face is 0.88 eV. Made ten times faster both ways, it raises the growth a few cycles later from 0.0063 to 0.056, the most of 70 tried that pile up no residue. Over the last 20 of 200 more cycles the mean growth is 0.056 with that haste, and 0.0063 without."}}, "optB88-vdW": {"outcomes": {"50 to 200 °C": "no growth of NiAl, with solid C favoured", "225 to 300 °C": "unlimited growth, off the film's composition, with solid C favoured", "325 to 350 °C": "no growth of NiAl, with solid C favoured; the precursor by itself deposits more if its residues can form Ni3C (which is unstable to its elements at 300 °C, and so stands for an impure film)", "375 °C": "no growth of NiAl, with solid Al4C3 favoured; the precursor by itself deposits more if its residues can form Ni3C (which is unstable to its elements at 300 °C, and so stands for an impure film)", "400 to 425 °C": "no growth of NiAl, with solid C favoured; the precursor by itself deposits more if its residues can form Ni3C (which is unstable to its elements at 300 °C, and so stands for an impure film)", "450 to 475 °C": "unlimited growth, off the film's composition, with solid C favoured; the precursor by itself deposits more if its residues can form Ni3C (which is unstable to its elements at 300 °C, and so stands for an impure film)", "500 to 650 °C": "unlimited growth, off the film's composition; a dose converts or removes nearly all of the main solid within reach, so the amounts may depend on that assumed depth; the precursor by itself deposits more if its residues can form Ni3C (which is unstable to its elements at 300 °C, and so stands for an impure film)"}, "°C": [100, 150, 200, 250, 300, 350, 400], "Ni in a cycle": [0, 0, 0.019, 0.65, 0.25, 0, 0], "Al in a cycle": [0, 0, 0.03, 0.96, 0.38, 0, 0], "Ni from the precursor alone, with no sink for its carbon": [0, 0, 0.015, 0.49, 2.9, 1.2, 4.0], "the same if its residues can form solids": [0, 0, 0.015, 0.49, 3.0, 6.4, 38], "Ni from the precursor alone, if its residues can form solids, and its carbon graphite, with no barrier": [0, 0, 0.015, 0.49, 3.0, 7.4, 37], "still_changing_in_the_last_cycle": "175 to 200 °C", "where_the_layer_swings_from_cycle_to_cycle_so_that_the_last_ones'_mean_is_given": "375 °C", "C left in broken ligands by its first dose": [0.025, 0.15, 0.71, 1.3, 0.01, 0.053, 0.19], "at_200_°C_where_the_cycles_give_no_growth": {"left_on_each_nm2": {"Al(CH3)*": 6.4, "Ni(EtCp)*": 1.9, "Al*": 0.6, "CCHCHCC*": 0.47}, "most_limiting_step": "Ni(cyclo[C(CHCH3)CHCHCHCH])* → Ni* + cyclo[C(CHCH3)CHCHCHCH]*, in the dose and purge of Al(CH3)2Cl. Its barrier on the bare face is 1.43 eV. Made ten times faster both ways, it raises the growth a few cycles later from 0.019 to 0.11, the most of 46 tried that pile up no residue. Over the last 20 of 200 more cycles the mean growth is 0.061 with that haste, and 0.019 without. It makes a bare adatom, which real growth may not need."}}, "RPBE": {"outcomes": {"50 to 125 °C": "no growth of NiAl", "150 to 450 °C": "no growth of NiAl, with solid C favoured", "475 to 650 °C": "no growth of NiAl"}, "°C": [100, 150, 200, 250, 300, 350, 400], "Ni in a cycle": [0, 0, 0, 0, 0, 0, 0], "Al in a cycle": [0, 0, 0.0064, 0, 0, 0, 0], "Ni from the precursor alone, with no sink for its carbon": [0, 0, 0, 0, 0, 0, 0], "Ni from the precursor alone, if its residues can form solids, and its carbon graphite, with no barrier": [0, 0, 0, 0, 0, 0, 0], "still_changing_in_the_last_cycle": "225 °C", "C left in broken ligands by its first dose": [0, 0, 0, 0, 0, 0, 0], "at_400_°C_where_the_cycles_give_no_growth": {"left_on_each_nm2": {"Al*": 6.7, "Al(CH3)*": 0.98, "CCHCHCHC*": 0.18, "cyclo[CCCHCHCH]*": 0.092}, "most_limiting_step": "None was confirmed. Making CH2CH* → C2H2* + H* ten times faster both ways raises the growth a few cycles later from -2.4e-08 to 1.9e-07, the most of 57 tried that pile up no residue, but that gain fades. Over the last 20 of 200 more cycles the mean growth is -1.2e-08 with that haste, and 1.8e-08 without. No other step was followed so long."}}, "rev-vdW-DF2, if every adsorbate crowds every other": {"50 °C": "no growth of NiAl", "75 to 300 °C": "no growth of NiAl, with solid C favoured", "325 to 500 °C": "no growth of NiAl, with solid C favoured; the precursor by itself deposits more if its residues can form Ni3C (which is unstable to its elements at 300 °C, and so stands for an impure film)", "525 to 550 °C": "unlimited growth; a dose converts or removes nearly all of the main solid within reach, so the amounts may depend on that assumed depth; the precursor by itself deposits more if its residues can form Ni3C (which is unstable to its elements at 300 °C, and so stands for an impure film)", "575 °C": "unlimited growth; the precursor by itself deposits more if its residues can form Ni3C (which is unstable to its elements at 300 °C, and so stands for an impure film)", "600 to 650 °C": "no growth of NiAl; the precursor by itself deposits more if its residues can form Ni3C (which is unstable to its elements at 300 °C, and so stands for an impure film)"}, "rev-vdW-DF2, if a metal atom can join or leave the film with one halogen, as at a kink": {"50 to 200 °C": "no growth of NiAl, with solid C favoured", "225 to 250 °C": "unlimited growth, off the film's composition, with solid C favoured", "275 °C": "growth, off the film's composition, with solid C favoured; the deposit rises steeply with a longer dose of Ni(EtCp)2, to several layers", "300 °C": "unlimited growth, off the film's composition, with solid C favoured", "325 °C": "no growth of NiAl, with solid C favoured", "350 to 425 °C": "no growth of NiAl, with solid C favoured; the precursor by itself deposits more if its residues can form Ni3C (which is unstable to its elements at 300 °C, and so stands for an impure film)", "450 °C": "unlimited growth, off the film's composition, with solid C favoured; a dose converts or removes nearly all of the main solid within reach, so the amounts may depend on that assumed depth; the precursor by itself deposits more if its residues can form Ni3C (which is unstable to its elements at 300 °C, and so stands for an impure film)", "475 to 500 °C": "growth, off the film's composition; a dose converts or removes nearly all of the main solid within reach, so the amounts may depend on that assumed depth; the deposit rises steeply with a longer dose of Ni(EtCp)2, to several layers; the precursor by itself deposits more if its residues can form Ni3C (which is unstable to its elements at 300 °C, and so stands for an impure film)", "525 to 650 °C": "growth, off the film's composition; the deposit rises steeply with a longer dose of Ni(EtCp)2, to several layers; the precursor by itself deposits more if its residues can form Ni3C (which is unstable to its elements at 300 °C, and so stands for an impure film)"}}, "one_simulated_cycle": {"about": "Cycle 27 of rev-vdW-DF2's simulation at 275 °C, on each nm². Only the largest amounts are given.", "doses": [{"dose": "Ni(EtCp)2", "gases_given_off_less_taken_up": {"cyclo[C(CHCH3)CHCHCHCH](g)": 4.0, "H2(g)": 2.1, "Ni(EtCp)2(g)": -2.0, "Al(EtCp)(g)": 0.014}, "left_after_its_purge": {"Al*": 13, "Al(CH3)*": 6.2, "CCCHCHCC*": 0.18, "AlCl*": 0.14, "cyclo[C(CC)CCHCHCH]*": 0.13, "C2*": 0.13}, "change_in_solids": {"NiAl3(s)": -2.0, "Ni2Al3(s)": 1.9, "Ni3Al4(s)": 0.039}}, {"dose": "Al(CH3)2Cl", "gases_given_off_less_taken_up": {"H2(g)": 21, "Al(CH3)2Cl(g)": -11, "Al(CH3)Cl2(g)": 4.8, "AlCl(g)": 0.45, "Al(CH3)3(g)": 0.4, "AlCl3(g)": 0.27, "AlH(CH3)2(g)": 0.18}, "left_after_its_purge": {"Al*": 13, "Al(CH3)*": 6.3, "CCCHCHCC*": 1.8, "C2*": 1.1, "CCHCHCC*": 0.86, "AlCl*": 0.18}, "change_in_solids": {"NiAl3(s)": 3.1, "Ni2Al3(s)": -1.5, "Al(s)": 0.023}}, {"dose": "H2", "gases_given_off_less_taken_up": {"H2(g)": -7.1, "cyclo[C(CHCH3)CHCHCHCH](g)": 1.9, "C2H4(g)": 0.24, "CH3CCH(g)": 0.24, "AlH(CH3)2(g)": 0.078, "CH3CHCH2(g)": 0.077, "CH4(g)": 0.075}, "left_after_its_purge": {"Al*": 13, "Al(CH3)*": 6.3, "CCCHCHCC*": 0.15, "AlCl*": 0.14, "cyclo[C(CC)CCHCHCH]*": 0.14, "C2*": 0.075}, "change_in_solids": {"NiAl3(s)": -0.033}}]}, "simulated_window_up_to_400_°C": {"rev-vdW-DF2": "none", "r²SCAN+rVV10": "none", "optB88-vdW": "none", "RPBE": "none", "agreement": "No functional has one.", "rev-vdW-DF2, if every adsorbate crowds every other": "none", "rev-vdW-DF2, if a metal atom can join or leave the film with one halogen, as at a kink": "none"}}